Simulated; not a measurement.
{"film": "amorphous Sn–Zn oxide (Sn:Zn = 1:2)", "defect": "an oxygen vacancy", "series": "Oxygen vacancies in amorphous Sn–Zn oxide (Sn:Zn = 1:2), from site to site", "method": "Plane-wave PAW DFT in our DFT code, at the one k-point (¼, ¼, ¼) and at the film's own fixed lattice. r²SCAN found the structures, with the middle of a smooth cutoff at 330 eV in the searches and then at 540 eV. HSE06, DD-PBE0 and HISS are single points at those structures, at 510 eV. DD-PBE0 has 1/ε∞ = 0.269 of exact exchange, by the film's calculated ε∞, and HISS is a double range-separated hybrid. An even number of electrons was relaxed without spin, and then tested for a lower magnetic state in r²SCAN, but in the hybrids only at saddles with a narrow gap. \"HSE06, relaxed\" is no single point, but has each structure converged again in HSE06. At each charge DFT relaxed starting structures about the site, and for a full shell that stayed there a learned potential proposed more. The lowest form at the site was taken, which needn't be the lowest in the cell. Where hops were searched, it then settled, step by step, into any lower minimum that it reaches with its electrons kept, either over less than 0.2 eV or, if that minimum is no hop away, by a way no higher than its lowest hop. Values are for the settled form unless they say otherwise. A vacancy lies at that O site of the perfect film which is left over when all O are matched to those by the least movement, so it can move while trapped electrons stay on some of the same metals. An ionised one often settles at another site, and its main level then includes that move. Annealing, which wasn't done, would let an ionised one find lower sites and the glass close up further about it, and so raise its levels. Where no other start held two electrons, some moved metals or an O by 1 to 3 Å to make room for them, and how fast such a form arises is unknown. A formation energy has the Fermi level at the conduction edge, counts O from ½O₂ and H from ½H₂ at rest, and has Kumagai and Oba's correction for a charge's images. A level (q/q′) is the Fermi level at which those charges tie. Levels are counted from the same method's conduction edge in the perfect cell, with its atoms at rest, so a negative one is in the gap and a positive one in the band. That edge is at Γ, from a 2×2×2 mesh. Electrons that spread over more than a quarter of the atoms are the band's, and give no value. Atoms' shares and charges, lengths and harmonic wavenumbers are r²SCAN's. A free energy adds the ideal gas and three modes for each atom that comes or goes, and no other change in the film's vibrations or edges. To see whether the glass itself had relaxed, each full shell's form was undone, with any missing O put back in the best of up to 25 holes. A form one hop away wasn't, and may include such a gain. It's the end of one of the lowest few hops, and others may end lower. A metal counts as bonded to O and to H within 2.6 and 2.35 Å for Sn and 2.5 and 2.25 Å for Zn. A bond to O is broken or made if it passes that by 0.15 Å on both sides. Coordinates are in Å from the O, the vacant site, the H or the middle of two H.", "film's_making": "The film is modelled by 6 cubic and periodic cells of 154 atoms, with no surface and no hydrogen of their own. They're fully oxidised (Sn at +4, Zn at +2), so no cation dopes them, and they have no carriers. A learned potential cooled each from a melt, at 30 K/ps from 1,900 to 700 K, at no pressure. Its cations began mixed at random, and cells so small can't show whether they would separate. 1 more of this film's cells was dropped for beginning to crystallise. r²SCAN relaxed the cells to zero pressure, though a cube keeps a shear stress, mostly of 1 to 2 GPa, and aged them: it put a vacancy (neutral, and +2) or a proton at each O, or a hydride beside each metal atom, relaxed, undid that and relaxed again, and kept forms that were over 0.04 eV lower with no O–O or metal–metal bond. A wider search can still find lower ones. A sputtered or ALD film isn't made so, and its structure may differ.", "known_errors": "A random sample of defects was repeated, across some tens of amorphous oxides of In or Sn with various other cations. At the same structures, 34 r²SCAN levels differed in VASP by 0.03 eV, and 70 formation energies by 0.05 (root mean squares; 2 and 4% of the gap). From each method's conduction edge, 136 levels lay on average 0.53 eV higher in r²SCAN than in the RPA with G₀W₀'s edge, and 0.38 higher in HSE06 (20 and 14% of G₀W₀'s gap). DD-PBE0's and HISS's differed from the RPA's by 2 and 4% of it (root mean squares), though their gaps are 19 and 23% wider. None of those was a one-electron level, or that of a hydroxyl's own search. The following tests are of the same methods in amorphous In–Ga–Zn oxides, and not in this film. At 34 sites r²SCAN's search was repeated with twice the effort and another seed. Of their 60 forms, 49 kept their energy within 0.05 eV. Seven came out lower, by up to 0.4 eV (about 30% of r²SCAN's gap), and four higher, by up to 0.75. Forms in five compositions were relaxed again in cells eight times as large, in r²SCAN at the lower cutoff and with no new search. Some bare vacancies then gave their electrons to the band, and fell by 0.4 to 1.5 eV (30% of r²SCAN's gap or more), so the small cell can hold forms that a film wouldn't. They were all three neutral ones whose filled level lay within 0.3 eV of the conduction edge, three of 13 from there to 0.7, and seven of nine at +1 within 0.6, but none of 13 deeper forms. With electrons kept at the defect, 39 levels moved by 0.05 eV (root mean square; 4% of that gap), and 81 formation energies by 0.06, but 20 others, in which more than five atoms move over 0.5 Å, by 0.18 (15%). Where the ionised vacancy barely stays at its site, how far it settles depends on the search. ", "lab_check": "Nothing that this method gives for defects in this film has been checked against measurements. Against six measured amorphous oxides with Sn or Mg, HSE06's gaps were on average 31% too narrow, and HISS's and DD-PBE0's 12 and 15% off (root mean squares). What follows is of the same method in oxides of In, Ga and Zn alone. We found no measured thermodynamic level or formation energy of this defect in an amorphous film, so those and their trends with composition are unchecked. In crystalline ZnO, each method makes the vacancy deep, with no stable +1 charge, as is observed. Its filled level's depth there was 32% (1.0 eV) less than its absorption peak's energy in HSE06, which misses our bar of 0.8 eV, and 9 to 11% less in DD-PBE0 and HISS. With no bar set, 53 neutral vacancies' filled levels in amorphous InGaZnO₄ were compared with the mean optical depths of states in two sorts of transistor, which were put down to vacancies only by comparison with DFT. On average HSE06's were 17 and 31% too shallow, DD-PBE0's 36 and 13% too deep, and HISS's within 15%. HSE06's gap of amorphous InGaZnO₄ is 21% under measured ones, and DD-PBE0's and HISS's are 8 to 9% over.", "cell": {"atoms": "Sn22 Zn44 O88", "side_Å": 12.32, "film's_density_g/cm³": 5.98}, "site": "cell 4, site 98 (Sn2Zn), an O that was chosen at random, apart from its cell's others", "that_O_in_the_perfect_film": {"its_metals_(and_how_many_O_each_has)": "Zn at 1.99 Å (5 O), Sn at 2.02 Å (6 O), Sn at 2.03 Å (6 O)", "Bader_charge_e": -1.3, "electron's_potential_energy_over_the_mean_at_O_eV": 0.14, "atoms_within_3.5_Å_xyz": "O 0.00 0.00 0.00; Zn -0.31 0.75 -1.81; Sn 1.75 0.86 0.51; Sn -1.91 -0.29 0.65; O 1.51 1.58 -1.41; O -2.44 0.32 -1.35; O -1.15 -0.71 2.54; O -2.03 1.87 1.03; O -1.93 -2.29 0.12; O 2.99 -0.69 -0.07; Zn -0.68 3.00 0.02; O 1.85 0.12 2.46; Zn 2.02 -2.31 -0.36; O 0.94 -2.68 1.25; O 0.94 2.75 1.17; O 0.50 -2.67 -1.64; O -1.06 2.58 -1.85; Sn 0.68 -1.61 3.01"}, "cell's_gap_eV": {"r²SCAN": 1.11, "HSE06": 2.22, "DD-PBE0": 3.1, "HISS": 3.15, "HSE06, relaxed": 2.28}, "calculated_static_permittivity_in_the_correction": 14.5, "charges": [{"charge": "+2", "starting_structures": "29, of which 4 went to another place or bonding", "has_settled_at_another_O_site": {"its_metals_(and_how_many_O_each_has)": "Zn at 1.90 Å (4 O), Sn at 2.08 Å (6 O), Zn at 2.09 Å (5 O)", "Bader_charge_e": -1.28, "electron's_potential_energy_over_the_mean_at_O_eV": 0.65}, "from_the_chosen_site_Å": 4.96, "film's_change": {"furthest_move": "O by 2.84 Å", "move_over_0.5_Å": "4 O and 1 Zn", "bonds_broken": "2 Sn–O and 3 Zn–O", "bonds_made": "1 Sn–O and 3 Zn–O"}, "atoms_within_3.5_Å_xyz": "Zn -0.94 1.76 -0.65; O -1.20 0.27 -1.94; Sn 0.50 -0.87 -2.09; O 0.69 2.27 0.29; O -0.63 -2.23 -1.02; Zn -0.99 -0.53 2.33; Zn 2.04 -1.35 0.98; O 0.91 -0.76 2.38; O 2.16 -1.25 -0.97; Zn -2.28 -1.25 -1.02; O -2.56 -0.77 0.93; O -2.13 1.99 0.99; O 1.63 0.82 -2.50; Zn 2.08 2.23 -1.04", "formation_energy_eV": {"r²SCAN": 2.06, "HSE06": 2.12, "DD-PBE0": 2.89, "HISS": 3.08, "HSE06, relaxed": 2.19}, "of_which_the_images'_correction_in_r²SCAN_eV": 0.39, "a_lower_form_one_hop_away": {"hop": "the vacancy moves", "barrier_in_r²SCAN_eV": 0.87, "formation_energy_eV": {"r²SCAN": 1.9, "HSE06": 2.01, "DD-PBE0": 2.81, "HISS": 3.17, "HSE06, relaxed": 2.07}}, "formation_energy_at_the_chosen_site,_before_it_settles_eV": {"r²SCAN": 3.71, "HSE06": 3.9, "DD-PBE0": 4.69, "HISS": 4.96, "HSE06, relaxed": 3.97}}, {"charge": "+1", "starting_structures": "3", "trapped_electrons": {"of_the_highest_filled_level": "Sn with 5 O has 24% (and gains 0.48 e), Sn with 5 O has 5% (and gains 0.17 e)", "closest_of_those_metals": "Sn–Sn at 3.95 Å, against 3.83 in the perfect film"}, "film's_change": {"furthest_move": "Zn by 0.47 Å", "bonds_broken": "2 Zn–O", "bonds_made": "1 Zn–O"}, "trapped_electrons'_Kohn–Sham_level_eV": {"r²SCAN": -0.38, "HSE06": -0.85, "DD-PBE0": -1.62, "HISS": -1.36, "HSE06, relaxed": -0.9}, "formation_energy_eV": {"r²SCAN": 3.69, "HSE06": 3.73, "DD-PBE0": 4.16, "HISS": 4.51, "HSE06, relaxed": 3.78}, "of_which_the_images'_correction_in_r²SCAN_eV": 0.1}, {"charge": "0", "starting_structures": "37", "trapped_electrons": {"of_the_highest_filled_level": "Sn with 5 O has 23% (and gains 0.80 e), Sn with 5 O has 9% (and gains 0.34 e)", "closest_of_those_metals": "Sn–Sn at 3.55 Å, against 3.83 in the perfect film"}, "film's_change": {"furthest_move": "Zn by 0.45 Å", "bonds_broken": "2 Zn–O", "bonds_made": "1 Zn–O"}, "atoms_within_3.5_Å_xyz": "Sn 1.58 0.74 0.53; Sn -1.82 -0.27 0.59; Zn -0.32 0.88 -2.04; O 1.43 1.50 -1.48; O -2.12 0.26 -1.44; O -1.11 -0.67 2.51; O -2.05 1.88 0.89; O -1.88 -2.27 0.12; O 0.93 -2.62 1.26; O 2.99 -0.74 -0.04; Zn -0.66 3.06 0.00; O 0.53 -2.63 -1.62; Zn 2.08 -2.38 -0.33; O 0.89 2.82 1.18; O 1.89 0.09 2.56; O -1.09 2.66 -1.85", "trapped_electrons'_Kohn–Sham_level_eV": {"r²SCAN": -0.39, "HSE06": -0.89, "DD-PBE0": -1.65, "HISS": -1.33, "HSE06, relaxed": -0.96}, "formation_energy_eV": {"r²SCAN": 3.69, "HSE06": 3.54, "DD-PBE0": 3.61, "HISS": 4.04, "HSE06, relaxed": 3.53}, "a_lower_form_one_hop_away": {"hop": "the vacancy moves", "barrier_in_r²SCAN_eV": 1.12, "formation_energy_eV": {"r²SCAN": 3.15, "HSE06": 2.89, "DD-PBE0": 2.92, "HISS": 3.16, "HSE06, relaxed": 2.89}}}], "level_(+2/0)_from_the_conduction_edge_eV": {"r²SCAN": 0.82, "HSE06": 0.71, "DD-PBE0": 0.36, "HISS": 0.48, "HSE06, relaxed": 0.67}, "that_level_with_the_lower_forms_one_hop_away_eV": {"r²SCAN": 0.62, "HSE06": 0.44, "DD-PBE0": 0.06, "HISS": 0.0, "HSE06, relaxed": 0.41}, "stable_charge_at_the_conduction_edge,_before_any_hop": {"r²SCAN": "+2", "HSE06": "+2", "DD-PBE0": "+2", "HISS": "+2", "HSE06, relaxed": "+2"}, "those_methods_agree_on_it": true, "levels_with_every_charge_at_the_chosen_site_eV": {"(+2/0)": {"r²SCAN": -0.01, "HSE06": -0.18, "DD-PBE0": -0.54, "HISS": -0.46, "HSE06, relaxed": -0.22}, "(+2/+1)": {"r²SCAN": -0.02, "HSE06": -0.17, "DD-PBE0": -0.53, "HISS": -0.45, "HSE06, relaxed": -0.2}, "(+1/0)": {"r²SCAN": 0.0, "HSE06": -0.2, "DD-PBE0": -0.56, "HISS": -0.46, "HSE06, relaxed": -0.25}}, "correlation_energy_U_there,_the_second_electron's_level_less_the_first's_eV": {"r²SCAN": 0.02, "HSE06": -0.03, "DD-PBE0": -0.03, "HISS": -0.01, "HSE06, relaxed": -0.05}, "notes": ["At charge +2, the film doesn't go back once the defect is undone, but in r²SCAN stays 0.10 eV over where it began.", "At charge +1, in r²SCAN, the highest filled level lies over the conduction edge or within 0.6 eV of it, so in a larger cell the band may take its electrons.", "In HISS, the other charge is the stable one after that hop."], "note_on_the_runs": "A run of rough relaxations has up to four, with the time of all and the steps of the longest.", "run_times": ["rough r²SCAN relaxations of a search, in our DFT code, 31 runs (153 to 154 atoms): 44 to 1,162 s each on 4 vCPUs (AMD EPYC, Intel Xeon).", "relaxations with a learned potential, and not DFT, 2 runs (153 atoms): 7 s each on one shared H100.", "r²SCAN relaxation and single point, in our DFT code, 7 runs (153 to 154 atoms): 128 to 1,440 s each on 8 vCPUs (AMD EPYC, Intel Xeon).", "single points in HSE06, DD-PBE0, HISS, with the search for lower states, in our DFT code, 5 runs (153 to 154 atoms): 36 to 121 s each on one H100.", "HSE06 relaxation and single point, in our DFT code, 5 runs (153 to 154 atoms): 21 to 53 s each on one H100.", "the molecule O₂ in each method, in our DFT code (2 atoms): 188 s on 8 vCPUs (Intel Xeon).", "r²SCAN force constants by finite differences, in our DFT code (154 atoms): 603 s on 8 vCPUs (Intel Xeon).", "single points in r²SCAN, HSE06, DD-PBE0, HISS, with the search for lower states, in our DFT code (154 atoms): 104 s on one H100.", "single points in HSE06, with the search for lower states, in our DFT code (154 atoms): 38 s on one H100."]}